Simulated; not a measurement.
{"formula": "ScOsGe2", "space_group": "Pbam", "property": "electric field gradients and quadrupole couplings", "method": {"name": "r²SCAN", "program": "dft", "known_error": "These runs use's own PAW data, which differ from the ground state's."}, "notes": ["The gradients are for atoms at rest. Vzz is the tensor's principal value of largest size. A coupling is the size of eQVzz/h, for the isotope's tabulated quadrupole moment Q (Stone, IAEA, INDC(NDS)-0833, 2021). A site's number counts its element's sites in the structure's order.", "Spin–orbit coupling is left out, which can move the gradients at and beside Os. In our tests it moved some heavy elements' by next to nothing, and Bi's in Bi₂Se₃ by over half."], "caution": "Some of these results are doubtful; see the notes after them.", "structure": {"cell": {"a": 9.309, "b": 10.375, "c": 8.147}, "sites": [["Sc", "4g", 0.1641, 0.1777, 0], ["Sc", "8i", 0.1792, 0.4484, 0.2453], ["Os", "4e", 0, 0, 0.2473], ["Os", "8i", 0.0862, 0.7359, 0.2494], ["Ge", "4g", 0.0351, 0.6148, 0], ["Ge", "4g", 0.1343, 0.8969, 0], ["Ge", "4h", 0.0311, 0.6161, 0.5], ["Ge", "4h", 0.1305, 0.8995, 0.5], ["Ge", "8i", 0.1626, 0.1792, 0.3465]], "relaxed_in": "r²SCAN", "starting_structure": "a calculated one from the Materials Project"}, "values": {"sites": {"Sc1": {"Vzz_1e21_V_per_m2": 1.36, "asymmetry": 0.08, "isotope": "45Sc", "quadrupole_coupling_size_MHz": 7.22, "highest_NQR_line_MHz": 1.55}, "Sc2": {"Vzz_1e21_V_per_m2": 1.83, "asymmetry": 0.37, "isotope": "45Sc", "quadrupole_coupling_size_MHz": 9.72, "highest_NQR_line_MHz": 2.05}, "Os1": {"Vzz_1e21_V_per_m2": -18.1, "asymmetry": 0.55, "Vzz_axis": "at 24° to its shortest bond (to Ge)", "isotope": "189Os", "quadrupole_coupling_size_MHz": 377, "highest_NQR_line_MHz": 198}, "Os2": {"Vzz_1e21_V_per_m2": -6.8, "asymmetry": 0.42, "Vzz_axis": "at 86° to its shortest bond (to Ge)", "isotope": "189Os", "quadrupole_coupling_size_MHz": 141, "highest_NQR_line_MHz": 72.7}, "Ge1": {"Vzz_1e21_V_per_m2": -9.6, "asymmetry": 0.21, "isotope": "73Ge", "quadrupole_coupling_size_MHz": 45.5, "highest_NQR_line_MHz": 7.56}, "Ge2": {"Vzz_1e21_V_per_m2": 5.16, "asymmetry": 1.0, "isotope": "73Ge", "quadrupole_coupling_size_MHz": 24.5, "highest_NQR_line_MHz": 3.73}, "Ge3": {"Vzz_1e21_V_per_m2": 16.2, "asymmetry": 0.94, "isotope": "73Ge", "quadrupole_coupling_size_MHz": 76.6, "highest_NQR_line_MHz": 11.8}, "Ge4": {"Vzz_1e21_V_per_m2": -9.31, "asymmetry": 0.67, "isotope": "73Ge", "quadrupole_coupling_size_MHz": 44.1, "highest_NQR_line_MHz": 7.08}, "Ge5": {"Vzz_1e21_V_per_m2": 6.64, "asymmetry": 0.12, "isotope": "73Ge", "quadrupole_coupling_size_MHz": 31.5, "highest_NQR_line_MHz": 5.24}}}, "ground_state": {"method": "r²SCAN", "program": "dft", "energy_above_hull_meV_per_atom": 0, "magnetic_order": "none"}, "notes_on_the_results": {"notes": ["By Löwdin's projections in the DFT code, Os1's d orbitals hold 7.18 electrons, and dxy + dx²−y² − (dxz + dyz)/2 − dz² is −0.08, with z along the axis of Vzz; Os2's d orbitals hold 7.20 electrons, and dxy + dx²−y² − (dxz + dyz)/2 − dz² is 0.00, with z along the axis of Vzz. These counts move charge from anions to cations, so they compare only between sites with like neighbours, and to about 0.03 electron. A positive imbalance makes Vzz more positive, but uneven p orbitals, which aren't counted, often outweigh it.", "At Sc1, Sc2, Ge1, Ge2, Ge3, Ge4 and Ge5, a coarser mesh of k-points may change the gradient by up to a quarter, or by 0.04 × 10²¹ V/m² where it is small.", "We haven't compared a gradient at Os1 and Os2 with measurement, so the known error doesn't cover it.", "Where the asymmetry is near 1, Vzz's sign and axis say little."]}, "run_times": {"this_property": ["r²SCAN single point with electric field gradients (48 atoms, 144 k-points): 3.0 min on 16 vCPUs (Intel Xeon).", "r²SCAN single point with electric field gradients on a coarser k-mesh as a check (48 atoms, 72 k-points): 1.9 min on 4 vCPUs (Intel Xeon).", "r²SCAN single point (48 atoms, 120 k-points): 2.4 min on 16 vCPUs (Intel Xeon).", "Together these used 94 vCPU-minutes."]}}